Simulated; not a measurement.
{"formula": "AgCu2Se2", "space_group": "P-3m1", "property": "orbital make-up of the electronic states", "method": {"name": "r²SCAN+rVV10, with Löwdin's projections of the states", "program": "our DFT code", "known_error": "In our tests on 61 crystals, our DFT code and VASP agreed within 0.05 eV on a centre and 1 point on a share nine times in ten, but another choice of orbitals often changes a share by 10 to 60% of itself, and typically moves a centre by 0.1 eV, or by 0.3 for an early metal's d and 0.7 for a metal's p."}, "notes": ["Our DFT code projects the states on free atoms' orbitals, made orthogonal by Löwdin's method, and our own script averages over energy, so counts and shares are approximate.", "A shell's centre is the mean energy of the middle 80% of its filled states, over all its element's atoms, and its marks are the means around their 10% and 90% points. Its count includes its share of the bonds, so a formally empty shell has one too.", "Energies are from the Fermi level, and states are counted down to −12 eV, or −17 for Se 4p. A shell may have gaps between its marks, so its centre is a mean and needn't be a level. Weight in a distant band can pull a mark far out, and the centre too.", "Densities of states are of both spins, and are converged to about 5%, except beside narrow peaks and in dips. Those at the Fermi level are averaged over about 0.1 eV, so beside a steep edge they take in its tail.", "The rest of the states lies in shells that aren't named, such as most elements' outer s, or in no orbital, as between the atoms. Most metals' empty p shells aren't projected on, so their neighbours' counts and shares take in part of that weight.", "These states are calculated without spin–orbit coupling, which would split Se 4p."], "caution": "The crystal's structure or ground state is in some doubt; see the notes after the results.", "values": {"filled_shells": {"Ag 4d": {"electrons_per_atom": 9.9, "centre_eV": -4.02, "lower_mark_eV": -5.0, "upper_mark_eV": -2.4}, "Cu 3d": {"electrons_per_atom": 9.6, "centre_eV": -2.56, "lower_mark_eV": -4.2, "upper_mark_eV": -1.3}, "Se 4p": {"electrons_per_atom": 4.8, "centre_eV": -3.07, "lower_mark_eV": -5.5, "upper_mark_eV": -0.4}}, "states_at_the_fermi_level_per_eV_per_atom": 0.49, "mean_states_per_eV_per_atom_in_ranges_from_the_fermi_level": {"−1.5 to 0 eV": 0.8, "−0.3 to 0 eV": 1.0, "0 to 0.3 eV": 0.36, "0 to 1.5 eV": 0.13}, "shares_at_the_fermi_level_percent": {"Se 4p": 58, "Cu 3d": 31, "Ag 4d": 6, "the rest": 5}, "states_at_the_fermi_level_per_eV_per_atom_of_its_element": {"Ag 4d": 0.16, "Cu 3d": 0.38, "Se 4p": 0.71}}, "structure": {"cell": {"a": 3.941, "c": 7.26}, "sites": [["Ag", "1a", 0, 0, 0], ["Cu", "2d", "1/3", "2/3", 0.2115], ["Se", "2d", "1/3", "2/3", 0.7179]], "relaxed_in": "r²SCAN+rVV10", "starting_structure": "a calculated one from the Alexandria database"}, "ground_state": {"method": "r²SCAN+rVV10", "program": "our DFT code", "energy_above_hull_meV_per_atom": 102, "magnetic_order": "none"}, "notes_on_the_results": {"notes": ["Within 1.5 eV of the Fermi level the density of states, per eV and atom and averaged over about 0.1 eV, is highest (1.23) at −0.25 eV. It stays above half of that from −0.72 to −0.03 eV. Unaveraged, it is under 0.002, as in a gap or a very light band, from about +0.88 to +1.48 eV.", "The remaining notes are on the crystal's structure and ground state.", "The crystal's relaxation began in space group C2/m with 5 atoms in the primitive cell, and ended within 0.03 Å of the higher symmetry of space group P-3m1.", "Started from a learned potential's guess instead, DFT relaxes the crystal into another form, with space group P-3m1 and 17.94 Å³ per atom, which is 70 meV per atom lower, and which the energy above the hull doesn't count."]}, "run_times": {"this_property": ["Our DFT code, r²SCAN+rVV10 single point with density of states (5 atoms, 500 k-points, 3,249-point k-mesh for the density of states): 24 s on 16 vCPUs (AMD EPYC)."]}}